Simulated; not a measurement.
{"formula": "BaTiO3", "space_group": "C222_1", "property": "lattice thermal conductivity", "of": {"temperature_K": 300}, "method": {"name": "harmonic phonons by finite displacements in r²SCAN", "program": "Our DFT code for the forces and phonopy 4.13 for the interpolation, with our own scripts for the force constants and sums", "known_error": "In our tests of r²SCAN, 11 of 136 crystals with a measured structure had an imaginary mode, and in 7 crystals whose lowest mode was at 20i to 73i cm⁻¹, VASP's lay within 9 cm⁻¹ of it."}, "notes": ["The remaining notes are on the crystal's structure and ground state.", "The crystal lies 6 meV per atom above another structure of this formula, a measured one (COD 9016624) in space group R3m.", "A real form can lie above another if it is made at high pressure or temperature. DFT can also misrank two forms, as r²SCAN puts rutile above anatase, and hcp Co above bcc.", "The gap in r²SCAN is typically 20 to 30% too narrow, by our tests."], "caution": "Some of these results are doubtful; see the notes after them.", "structure": {"cell": {"a": 5.764, "b": 9.914, "c": 13.987}, "sites": [["Ba", "4b", 0, 0.0009, 0.25], ["Ba", "8c", 0.0146, 0.3343, 0.0966], ["Ti", "4a", 0.0271, 0, 0], ["Ti", "8c", 0.0237, 0.3314, 0.8461], ["O", "4b", 0, 0.5208, 0.25], ["O", "8c", 0.0004, 0.1644, 0.9196], ["O", "8c", 0.2244, 0.2557, 0.7532], ["O", "8c", 0.2473, 0.0822, 0.0806], ["O", "8c", 0.2489, 0.0844, 0.4191]], "relaxed_in": "r²SCAN", "starting_structure": "a calculated one from the Materials Project"}, "values": {"conductivity_W_per_m_K": null}, "ground_state": {"method": "r²SCAN", "program": "our DFT code", "energy_above_hull_meV_per_atom": 6, "magnetic_order": "none"}, "notes_on_the_results": {"notes": ["No conductivity was calculated, since the Boltzmann equation needs every phonon to be real.", "There are imaginary modes at 1 of the 6 wavevectors that were calculated. The lowest calculated mode is 15i cm⁻¹ at Γ. It has 57% of its kinetic energy on Ti and 34% on Ba. Ti moves furthest. So the crystal would probably distort at 0 K, unless zero-point motion prevents it. Heat can make such a structure stable, which harmonic phonons can't show."]}, "run_times": {"this_property": ["Our DFT code, r²SCAN single point (30 atoms, 64 k-points): 80 s on 4 vCPUs (AMD EPYC).", "Our DFT code, r²SCAN single point, 208 runs: from 21 s (30 atoms, 64 k-points) to 89 s (60 atoms, 32 k-points) on 16 vCPUs (AMD EPYC), summing to 2.8 h.", "Our DFT code, r²SCAN DFPT permittivity and Born charges with their ground state (30 atoms, 48 k-points, further k-points of its own for the field's response): 50 s on 16 vCPUs (AMD EPYC).", "phonopy, phonon spectrum and thermal properties from given force constants (30 atoms): 8 s on 4 vCPUs (AMD EPYC).", "phonopy, phonon density of states from given force constants (30 atoms): 3 s on 4 vCPUs (AMD EPYC).", "Together these used 45 vCPU-hours."]}}